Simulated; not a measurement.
{"formula": "Ca2SnSe3", "space_group": "P-3m1", "property": "lattice thermal conductivity", "of": {"temperature_K": 600}, "method": {"name": "the phonons' Boltzmann equation with three-phonon, four-phonon and isotope scattering, and wave-like tunnelling between branches, on forces from r²SCAN+rVV10", "program": "The DFT code, phono3py 4.13 and FourPhonon 1.3, with our own scripts for the force constants", "known_error": "In our tests near 300 K, some in PBEsol, crystals that were too anharmonic for this method or had imaginary modes came out at 0.3 to 4 times the measured value."}, "notes": ["The crystal is taken as perfectly ordered, and any mixing of its elements on one kind of site, as in a solid solution, would usually lower the conductivity, and greatly if their masses differ widely.", "An element's sites are numbered in the order in which the structure lists them.", "Wavevectors q are in the reciprocal axes of the conventional cell.", "The values leave out spin–orbit coupling.", "The remaining notes are on the crystal's structure and ground state.", "The gap in r²SCAN+rVV10 is typically 20 to 30% too narrow, by our tests."], "caution": "Some of these results are doubtful; see the notes after them.", "values": {"conductivity_W_per_m_K": null}, "structure": {"cell": {"a": 4.199, "c": 10.391}, "sites": [["Ca", "2d", "1/3", "2/3", 0.3366], ["Sn", "1a", 0, 0, 0], ["Se", "1b", 0, 0, 0.5], ["Se", "2d", "1/3", "2/3", 0.8265]], "relaxed_in": "r²SCAN+rVV10", "starting_structure": "a calculated one from the Open Quantum Materials Database"}, "ground_state": {"method": "r²SCAN+rVV10", "program": "dft", "energy_above_hull_meV_per_atom": 48, "magnetic_order": "none"}, "notes_on_the_results": {"notes": ["The conductivity isn't settled, since at 600 K the calculated widths of its phonons are on average 9.8% of their frequencies, and we trust this perturbation theory only up to 8%. Without four-phonon scattering, whose calculated rates are unsure once they are so high, the mean width would be 6.0%. The fitted force constants give no imaginary phonon.", "The solution itself came to 1.00 W/(m K), as a mean over directions. That and the figures below may be far off, and count as no values. In our tests, crystals that were too anharmonic mostly came out at 0.4 to 0.9 times their measured conductivities, but CuI at 4 times. The force constants were fitted to the forces in 124 randomly displaced supercells, with Born charges found by perturbation theory with r²SCAN.", "By direction, the solution came to 1.01 W/(m K) in the plane of a and b, and 0.98 along c.", "The heat capacity is 1.55 MJ/(m³ K). In displacements as large as classical thermal motion's, the cubic forces are 29% of the harmonic ones. The strongest bonds set that figure, which says little of a loosely held atom. Over all the modes, most of which carry little heat, the phonons' widths are on average 9.8% of their frequencies, and would be 6.0% without four-phonon scattering. Four-phonon collisions make 26% of the scattering of those that carry the heat.", "Half of the heat is carried by phonons below 53 cm⁻¹, and nine tenths below 141, in a spectrum that reaches 258. Half is carried by free paths of over 3.8 nm, in modes that hold 1.8% of the heat capacity. Half is carried by phonons that are faster than 2.1 km/s, and half by those that live longer than 2.0 ps. These medians follow whichever modes still carry the heat, so more scattering can raise them.", "By frequency, in steps of 20 cm⁻¹ from zero, the shares of the heat are 17, 25, 12, 11, 12, 9, 5, 1, 2 and 2%, with 5% above 200. By branch, counted from the lowest at each wavevector, the first 6 carry 21, 20, 19, 5, 5 and 6%, and the other 12 together 24%.", "These are the 8 modes with the largest shares of the heat on this mesh of 2,023 wavevectors, each with its number of equivalent wavevectors, its frequency, speed and lifetime, and their joint share: branch 1 at q = (1/17, 0, 1/7), ×6, 16 cm⁻¹, 2.2 km/s, 38 ps, 3.1%; branch 2 at q = (1/17, 0, 0), ×6, 16 cm⁻¹, 3.3 km/s, 13 ps, 2.9%; branch 2 at q = (1/17, 0, 1/7), ×6, 16 cm⁻¹, 2.3 km/s, 31 ps, 2.8%; branch 3 at q = (1/17, 0, 0), ×6, 24 cm⁻¹, 4.7 km/s, 5.3 ps, 2.4%; branch 3 at q = (0, 0, 1/7), ×2, 20 cm⁻¹, 4.3 km/s, 20 ps, 2.4%; branch 1 at q = (0, 1/17, 1/7), ×6, 17 cm⁻¹, 2.9 km/s, 17 ps, 2.3%; branch 1 at q = (1/17, 0, 0), ×6, 14 cm⁻¹, 2.9 km/s, 14 ps, 2.3%; branch 3 at q = (0, 1/17, 1/7), ×6, 31 cm⁻¹, 4.3 km/s, 7.0 ps, 2.2%. The modes nearest Γ also stand for the longer waves that the mesh misses, so their shares, and those of the lowest frequencies, depend on the mesh. The four-phonon rates are sampled at random, so the lifetime and share of a mode that is scattered mostly that way can be far off.", "It would be 29% higher without four-phonon scattering, 1% higher with one isotope of each element, and the same by relaxation times. Tunnelling between modes gives 30% of it, or 0.30 W/(m K), which is left out of the shares of the heat above. Our own correction for the longest sound waves, which phono3py's mesh samples poorly, gives 7% of the conductivity. In grains of 100 nm, whose walls scatter every phonon, it is 0.91 W/(m K), or 91% as much. That includes 0.30 W/(m K) of tunnelling, which was calculated again with the walls' scattering added to the modes' widths. Of the heat in those grains, tunnelling aside, half is carried below 65 cm⁻¹ and nine tenths below 158, and the lowest three branches carry 55%. With tunnelling, the conductivity within such a grain is 0.93 W/(m K) along a, 0.93 along b and 0.86 along c. Tunnelling isn't calculated again for the mean values without four-phonon scattering and with one isotope of each element, but is held at 0.30 W/(m K).", "By the fitted force constants, the lowest optical mode at Γ is 54 cm⁻¹, moving the atoms mostly perpendicular to c, with 71% of its kinetic energy on Sn and 20% on Se (13% on Se1); and the lowest mode of the waves that double the cell, at A, is 37 cm⁻¹, moving the atoms mostly perpendicular to c, with 80% of its kinetic energy on Sn and 17% on Se (17% on Se2). Under 40 cm⁻¹ the fit can be off by tens of cm⁻¹, and can hide a weak instability. A mode can be low because its atoms are heavy, so these shares needn't show which atom is held most loosely.", "At 600 K its phonons are strongly damped. Heat then also shifts their frequencies, which is left out, and can change the value by a third or more.", "A separate calculation of its harmonic spectrum, by frozen waves, found no imaginary mode at its own wavevectors."]}, "run_times": {"this_property": ["Drawing of randomly displaced supercells: 1 s on 4 vCPUs (Intel Xeon).", "r²SCAN+rVV10 single point, 72 runs: from 7 s (30 atoms, 12 k-points) to 34 s (30 atoms, 36 k-points) on 16 vCPUs, summing to 14 min.", "r²SCAN+rVV10 single point, 56 runs: from 18 s (18 atoms, 16 k-points) to 43 s (24 atoms, 12 k-points) on 4 vCPUs (Intel Xeon), summing to 25 min.", "r²SCAN DFPT permittivity and Born charges with their ground state (6 atoms, 144 k-points, further k-points of its own for the field's response): 30 s on 16 vCPUs (Intel Xeon).", "phono3py and FourPhonon, phonon Boltzmann transport with three-phonon scattering and randomly sampled four-phonon processes, after a fit of force constants to given forces (6 atoms, 2,023 three-phonon q-points): 1.9 min on 16 vCPUs (AMD EPYC).", "Together these used 6.2 vCPU-hours."]}}